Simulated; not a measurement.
{"formula": "MnCr2SnO6", "space_group": "R3", "property": "magnetic ground state among collinear orders", "method": {"name": "r²SCAN+U (U = 1.7 eV on Mn and 1 eV on Cr)", "program": "dft", "known_error": "On oxides and halides with a U in our tests, it told rightly whether a magnet has a net moment or is an antiferromagnet in 158 of 184, missed measured ordered moments by 0.3 μB on average, and gave an order to 10 of 11 that really have none. Its competing phases and elements may have used one too. Put on one zero, their energies agreed within 0.13 meV per atom in nine of ten, but about one magnetic run in fifty ended in another state."}, "notes": ["The moments are spins alone, and a site's is that within a sphere whose radius is about 0.4 of its atom's shortest bond.", "A label such as Cr1 counts that element's sites, in the structure's order.", "The values with spin–orbit coupling rest on a further run, with no atom moved and the spins started along c. All the others leave it out.", "In our tests on oxides, the gap in r²SCAN with a U missed measured ones by 0.5 eV on average, and was about as often too wide as too narrow."], "caution": "Some of these results are doubtful; see the notes after them.", "values": {"magnetic_order": "ferrimagnetic", "kind_of_order_is_decided_in_this_method": true, "net_moment_μB_per_formula_unit": 1.0, "magnetisation_T": 0.11, "site_moments_μB": {"Mn": -4.15, "Cr1": 2.42, "Cr2": 2.47}, "with_spin_orbit": {"sizes_of_spin_moments_μB": {"Mn": 4.14, "Cr": 2.44}, "net_spin_moment_μB_per_formula_unit": 1.0}, "without_it_on_the_same_k_points": {"sizes_of_spin_moments_μB": {"Mn": 4.15, "Cr": 2.44}, "net_spin_moment_μB_per_formula_unit": 1.0}, "list_of_orders": [{"order": "the ground state's order (spins opposed in all of the Cr1–Mn pairs at 2.98 Å, all of the Cr2–Mn pairs at 3.08 Å, all of the Cr1–Mn pairs at 3.41 Å, none of the Cr1–Cr2 pairs at 3.77 Å and none at 3.79 Å)", "energy_meV_per_magnetic_atom": -29}, {"order": "spins opposed in none of the Cr1–Mn pairs at 2.98 Å, all of the Cr2–Mn pairs at 3.08 Å, all of the Cr1–Mn pairs at 3.41 Å, all of the Cr1–Cr2 pairs at 3.77 Å and none at 3.79 Å", "energy_meV_per_magnetic_atom": -21}, {"order": "spins opposed in all of the Cr1–Mn pairs at 2.98 Å, 2/3 of the Cr2–Mn pairs at 3.08 Å, 2/3 of the Cr1–Mn pairs at 3.41 Å, 1/3 of the Cr1–Cr2 pairs at 3.77 Å and 2/3 at 3.79 Å", "energy_meV_per_magnetic_atom": -18.4}, {"order": "spins opposed in all of the Cr1–Mn pairs at 2.98 Å, all of the Cr2–Mn pairs at 3.08 Å, none of the Cr1–Mn pairs at 3.41 Å, none of the Cr1–Cr2 pairs at 3.77 Å and all at 3.79 Å", "energy_meV_per_magnetic_atom": -12.9}, {"order": "parallel spins", "energy_meV_per_magnetic_atom": 0}]}, "structure": {"cell": {"a": 5.184, "c": 13.836}, "sites": [["Mn", "3a", 0, 0, 0], ["Cr", "3a", 0, 0, 0.2136], ["Cr", "3a", 0, 0, 0.7147], ["Sn", "3a", 0, 0, 0.5099], ["O", "9b", 0.0369, 0.3497, 0.7872], ["O", "9b", 0.0584, 0.7022, 0.2837]], "relaxed_in": "r²SCAN+U (U = 1.7 eV on Mn and 1 eV on Cr)", "starting_structure": "a calculated one from the Alexandria database"}, "ground_state": {"method": "r²SCAN+U", "program": "dft", "energy_above_hull_meV_per_atom": 81}, "notes_on_the_results": {"notes": ["By their coarse meshes of k-points, the list's energies can be several meV off.", "Spins are opposed in all of the Cr1–Mn pairs at 2.96 Å and in all of the Cr2–Mn pairs at 3.07 Å. The pairs that O bridges at over 140° are Cr–O–Cr at 3.79 Å (142°), all parallel.", "This is the lowest state found from 16 collinear starts. The list's distances and energies, per Mn or Cr atom, are from rougher runs with fewer k-points, on the structure relaxed from parallel spins. With the two compared states relaxed and with the full k-points, this state lies 31 meV per Mn or Cr atom below parallel spins. The list leaves out further states, from −15.2 up."]}}